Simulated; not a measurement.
{"formula": "Rb2RhBr2Cl4", "space_group": "I4/mmm", "property": "Bader charges", "method": {"name": "r²SCAN+rVV10, with Bader's analysis of the density", "program": "our DFT code", "known_error": "In our tests on over 100 crystals, our DFT code's and VASP's mean charges of an element differed by 0.01 e in the median, and by about 0.3 e at most, in perchlorates, where our DFT code's match a calculation with all the electrons."}, "notes": ["A Bader charge is not an oxidation state: in a salt it's usually smaller, and in an alloy it also counts how the atoms share the space.", "Our own script averages the atoms' charges, and gives any maximum of the density on a bond between two like atoms of a non-metal or metalloid to those atoms.", "Electrons between the atoms, as in an electride, count as an atom's unless the density has a maximum there.", "The remaining notes are on the crystal's structure and ground state.", "Without a U, r²SCAN+rVV10 can turn an insulating oxide or halide with moments into a metal.", "r²SCAN+rVV10 can give a metal moments that are too large, or that the real one lacks, and can choose the wrong order."], "caution": "The crystal's structure or ground state is in some doubt; see the notes after the results.", "structure": {"cell": {"a": 7.213, "c": 9.387}, "sites": [["Rb", "4d", 0, 0.5, 0.25], ["Rh", "2a", 0, 0, 0], ["Br", "4e", 0, 0, 0.2613], ["Cl", "8h", 0.2293, 0.2293, 0]], "relaxed_in": "r²SCAN+rVV10", "starting_structure": "a calculated one from the Alexandria database"}, "values": {"mean_charges_e": {"Rb": 0.87, "Rh": 1.03, "Br": -0.34, "Cl": -0.52}, "mean_basin_volumes_Å3": {"Rb": 26.4, "Rh": 13.1, "Br": 32.3, "Cl": 28.4}}, "ground_state": {"method": "r²SCAN+rVV10", "program": "our DFT code", "energy_above_hull_meV_per_atom": 23, "magnetic_order": "ferromagnetic"}, "notes_on_the_results": {"notes": ["The remaining notes are on the crystal's structure and ground state.", "The Rh ions lie on a symmetry axis and, by a rough count from the net moment, may have their d level partly filled. Uniform strains that split it led to no clearly lower state, but no run started from a Jahn–Teller distortion that alternates from ion to ion. So r²SCAN+rVV10 could have missed a gap that needs such a distortion, or an order of the orbitals or charges.", "The ground state leaves out spin–orbit coupling, which is strong on Rh, and can change or remove the moments, and with them the order and any gap."]}, "run_times": {"this_property": ["Our DFT code, r²SCAN+rVV10 single point with Bader charges (9 atoms, 8×8×8 k-mesh, spin-polarised): 32 s on 16 vCPUs (Intel Xeon)."]}}